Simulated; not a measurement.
{"formula": "LiNbO2", "space_group": "P6_3/mmc", "property": "point defect", "of": {"defect": "interstitial H"}, "method": {"name": "HSE06 supercell at one k-point, with the atoms held where r²SCAN left them after a search in PBEsol, and corrected for its size", "program": "VASP 6.6.1, with our DFT code for the band gap and the permittivities, and pydefect 0.10.1 for the correction", "known_error": "Hydrogen's levels were 0.09 eV from measured ones on average in eight semiconductors."}, "notes": ["Charges from +1 to −1 were calculated, in a supercell of 96 atoms whose images lie 10.1 Å apart. There, at one mean-value k-point, away from Γ, VASP relaxed 13 defect structures with PBEsol, and then, with r²SCAN, the best at each charge that the defect held. A relaxation stops, often at its first step in the second functional, once it is predicted to gain under 4 meV more in the first or 8 meV in the second, and that gain is counted. One that runs out of steps may have up to 50 meV left. The size correction (after Kumagai and Oba) uses a static permittivity of 8.8 to 17.8 by axis.", "Only its likeliest places were calculated, so a lower one may have been missed. Only the nearest neighbours are listed, so longer bonds may be left out.", "In such a compound of Nb, HSE06's gap may be too wide as well as too narrow, and the levels' depths err with it.", "The remaining notes are on the crystal's structure and ground state.", "The gap in r²SCAN is typically 20 to 30% too narrow, by our tests."], "structure": {"cell": {"a": 2.903, "c": 10.436}, "sites": [["Li", "2a", 0, 0, 0], ["Nb", "2c", "1/3", "2/3", 0.25], ["O", "4f", "1/3", "2/3", 0.6232]], "relaxed_in": "r²SCAN", "starting_structure": "a measured one from the Crystallography Open Database"}, "values": {"host_band_gap_eV": 2.4, "stable_charges": [1, 0, -1], "transition_levels": [{"charges": "+1/0", "above_valence_band_eV": 1.72, "below_conduction_band_eV": 0.69}, {"charges": "0/-1", "above_valence_band_eV": 2.01, "below_conduction_band_eV": 0.4}]}, "ground_state": {"method": "r²SCAN", "program": "our DFT code", "energy_above_hull_meV_per_atom": 0, "magnetic_order": "none"}, "notes_on_the_results": {"notes": ["VASP then ran HSE06 on three of the defect's structures and on the perfect cell, with the atoms held. Those are the states that were stable in r²SCAN or might become so, and the hybrid hasn't tested any other charge. The valence-band top is the perfect cell's highest level, moved by r²SCAN's step from its k-point to the true top, and the gap of 2.4 eV is HSE06's by our DFT code.", "As the Fermi level rises through the gap, the defect's charge goes from +1 to 0, then −1. (+1/0) lies 1.72 eV above the valence-band top and 0.69 eV below the conduction-band bottom. (0/−1) lies 2.01 eV above the valence-band top and 0.40 eV below the conduction-band bottom.", "Counting from the valence-band top, the study from r²SCAN's energies, in the same gap, has (+1/0) at 1.50 eV; (0/−1) at 2.06 eV.", "At a charge of +1, it has 3 Nb at 1.75 Å. At a charge of 0, with one unpaired electron and 65% of the atoms' spin on two Nb, it has 3 Nb at 1.75 Å and 2 O at 2.13 Å. At a charge of −1, it has 3 Li at 1.78 to 1.85 Å, 1 Nb at 1.78 Å and 4 O at 2.00 to 2.07 Å."]}, "run_times": {"this_property": ["Our DFT code, r²SCAN single point (8 atoms, 192 k-points): 3 s on 4 vCPUs (Intel Xeon).", "Our DFT code, HSE06 single point with band energies (8 atoms, 192 k-points, bands at 2 k-points): 14 s on 16 vCPUs (AMD EPYC).", "Our DFT code, r²SCAN single point with band energies (8 atoms, 300 k-points, bands at 4 k-points): 3 s on 4 vCPUs (Intel Xeon).", "Our DFT code, r²SCAN DFPT Γ-point phonons, permittivity and Born charges with their ground state (8 atoms, 243 k-points, 400-point k-mesh for the field's response in a reduced basis): 27 s on 16 vCPUs (AMD EPYC).", "pydefect, finite-size charge corrections, 15 runs: 2 to 3 s each on 4 vCPUs (Intel Xeon), summing to 32 s.", "Its runs, timed or not, include those on the perfect crystal, and the semilocal search for the defect's structures."]}}